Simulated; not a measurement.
{"formula": "Ag2CoF6", "space_group": "P2_1/c", "property": "magnetic ground state among collinear orders", "method": {"name": "r²SCAN+U (U = 2.3 eV on Co)", "program": "dft", "known_error": "On oxides and halides with a U in our tests, it told rightly whether a magnet has a net moment or is an antiferromagnet in 158 of 184, missed measured ordered moments by 0.3 μB on average, and gave an order to 10 of 11 that really have none. Its competing phases and elements may have used one too. Put on one zero, their energies agreed within 0.13 meV per atom in nine of ten, but about one magnetic run in fifty ended in another state."}, "notes": ["The moments are spins alone, and a site's is that within a sphere whose radius is about 0.4 of its atom's shortest bond.", "A label such as F1 counts that element's sites, in the structure's order."], "caution": "Some of these results are doubtful; see the notes after them.", "structure": {"cell": {"a": 5.527, "b": 8.492, "c": 6.516, "beta": 123.5}, "sites": [["Ag", "4e", 0.296, 0.1196, 0.7133], ["Co", "2a", 0, 0, 0], ["F", "4e", 0.0866, 0.018, 0.3393], ["F", "4e", 0.2169, 0.6797, 0.5868], ["F", "4e", 0.3404, 0.1244, 0.0758]], "relaxed_in": "r²SCAN+U (U = 2.3 eV on Co)", "starting_structure": "a calculated one from the Alexandria database"}, "values": {"magnetic_order": "antiferromagnetic", "kind_of_order_is_decided_in_this_method": true, "net_moment_μB_per_formula_unit": 0.0, "site_moments_μB": {"Ag": [0.32, -0.32], "Co": [3.06, -3.06], "F1": [0.17, -0.17], "F2": [0.15, -0.15], "F3": [0.12, -0.12]}, "list_of_orders": [{"order": "the ground state's order (spins opposed in none of the Co–Co pairs at 5.35 Å, all at 5.53 Å and all at 5.77 Å)", "energy_meV_per_magnetic_atom": -6.9}, {"order": "spins opposed in half of the Co–Co pairs at 5.35 Å, all at 5.53 Å and all at 5.77 Å", "energy_meV_per_magnetic_atom": -5.8}, {"order": "parallel spins", "energy_meV_per_magnetic_atom": 0}, {"order": "spins opposed in half of the Co–Co pairs at 5.35 Å, none at 5.53 Å and none at 5.77 Å", "energy_meV_per_magnetic_atom": 0.2}, {"order": "spins opposed in all of the Co–Co pairs at 5.35 Å, none at 5.53 Å and none at 5.77 Å", "energy_meV_per_magnetic_atom": 0.3}]}, "ground_state": {"method": "r²SCAN+U", "program": "dft", "energy_above_hull_meV_per_atom": 64}, "notes_on_the_results": {"notes": ["By their coarse meshes of k-points, the list's energies can be several meV off.", "Another structure of this formula, one built by analogy with a form of Ag₂RhF₆, in space group P4_2/mnm, lies 40 meV per atom below the crystal.", "Spins are parallel out to 5.35 Å, and opposed in all of the Co–Co pairs at 5.53 Å and in all at 5.77 Å. The spins form alternating (100) layers, 4.6 Å apart. The pairs that F bridges at over 140° are Ag–F–Co at 4.11 Å (156°), all parallel.", "This is the lowest state found from ten collinear starts. The list's distances and energies, per Co, are from rougher runs with fewer k-points, on the structure relaxed from parallel spins. With the full k-points, and relaxed only where that promised a gain, this state lies 6.9 meV per Co below parallel spins. Relaxing this order promised next to no gain, so its structure is the one to which the parallel start relaxed. The list leaves out further states, from +5.6 up.", "By our own fit to the orders' energies, the couplings compete. So a non-collinear order, which this search leaves out, may be lower.", "The electrons with a U may settle in several states, and this is the lowest that a search found in this cell.", "The crystal has moments on Ag, which has no U, and in our tests on such compounds the gap in r²SCAN+U was typically a third of HSE06's."]}}